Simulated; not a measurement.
{"formula": "Ag2In8Sn", "space_group": "P-1", "property": "orbital make-up of the electronic states", "method": {"name": "r²SCAN, with Löwdin's projections of the states", "program": "our DFT code", "known_error": "In our tests on 61 crystals, our DFT code and VASP agreed within 0.05 eV on a centre and 1 point on a share nine times in ten, but another choice of orbitals often changes a share by 10 to 60% of itself, and typically moves a centre by 0.1 eV, or by 0.3 for an early metal's d and 0.7 for a metal's p."}, "notes": ["Our DFT code projects the states on free atoms' orbitals, made orthogonal by Löwdin's method, and our own script averages over energy, so counts and shares are approximate.", "A shell's centre is the mean energy of the middle 80% of its filled states, over all its element's atoms, and its marks are the means around their 10% and 90% points. Its count includes its share of the bonds, so a formally empty shell has one too.", "Energies are from the Fermi level, and states are counted down to −12 eV, or −17 for In 5s, In 5p, Sn 5s and Sn 5p. A shell may have gaps between its marks, so its centre is a mean and needn't be a level. Weight in a distant band can pull a mark far out, and the centre too.", "Densities of states are of both spins, and are converged to about 5%, except beside narrow peaks and in dips. Those at the Fermi level are averaged over about 0.1 eV, so beside a steep edge they take in its tail.", "The rest of the states lies in shells that aren't named, such as most elements' outer s, or in no orbital, as between the atoms. Most metals' empty p shells aren't projected on, so their neighbours' counts and shares take in part of that weight.", "These states are calculated without spin–orbit coupling, which would split In 5p and Sn 5p.", "The remaining notes are on the crystal's structure and ground state.", "r²SCAN puts grey tin, the reference for Sn, about 0.1 eV per atom too far below white tin, the metal (against the real difference in Mehl et al., arXiv:2010.07168). So a metal's formation energy can be about 0.1 eV too high for each Sn atom, as our fit to measured intermetallics also finds, with a wide scatter. That changes its energy above the hull only where elemental Sn is a competing phase."], "caution": "The crystal's structure or ground state is in some doubt; see the notes after the results.", "structure": {"cell": {"a": 3.296, "b": 6.861, "c": 12.535, "alpha": 80.21, "beta": 81.46, "gamma": 89.04}, "sites": [["Ag", "2i", 0.3525, 0.4044, 0.3282], ["In", "2i", 0.1349, 0.9409, 0.6803], ["In", "2i", 0.091, 0.2943, 0.7928], ["In", "2i", 0.2619, 0.7112, 0.4692], ["In", "2i", 0.4532, 0.3336, 0.0982], ["Sn", "1a", 0, 0, 0]], "relaxed_in": "r²SCAN", "starting_structure": "a calculated one from the Alexandria database"}, "values": {"filled_shells": {"Ag 4d": {"electrons_per_atom": 9.7, "centre_eV": -5.44, "lower_mark_eV": -6.2, "upper_mark_eV": -4.4}, "In 5s": {"electrons_per_atom": 1.3, "centre_eV": -4.92, "lower_mark_eV": -8.3, "upper_mark_eV": -1.2}, "In 5p": {"electrons_per_atom": 1.8, "centre_eV": -3.38, "lower_mark_eV": -7.7, "upper_mark_eV": -0.5}, "Sn 5s": {"electrons_per_atom": 1.5, "centre_eV": -6.78, "lower_mark_eV": -9.6, "upper_mark_eV": -1.9}, "Sn 5p": {"electrons_per_atom": 2.4, "centre_eV": -3.0, "lower_mark_eV": -7.2, "upper_mark_eV": -0.6}}, "states_at_the_fermi_level_per_eV_per_atom": 0.42, "mean_states_per_eV_per_atom_in_ranges_from_the_fermi_level": {"−1.5 to 0 eV": 0.41, "−0.3 to 0 eV": 0.42, "0 to 0.3 eV": 0.4, "0 to 1.5 eV": 0.41}, "shares_at_the_fermi_level_percent": {"In 5p": 63, "In 5s": 20, "Sn 5p": 8, "Ag 4d": 2, "Sn 5s": 2, "the rest": 5}, "states_at_the_fermi_level_per_eV_per_atom_of_its_element": {"Ag 4d": 0.053, "In 5s": 0.12, "In 5p": 0.36, "Sn 5s": 0.085, "Sn 5p": 0.36}}, "ground_state": {"method": "r²SCAN", "program": "our DFT code", "energy_above_hull_meV_per_atom": 57, "magnetic_order": "none"}, "notes_on_the_results": {"notes": ["Within 1.5 eV of the Fermi level the density of states, per eV and atom and averaged over about 0.1 eV, is highest (0.45) at +1.40 eV. Within 1.5 eV of the Fermi level it is lowest (0.35) at −1.35 eV.", "The remaining notes are on the crystal's structure and ground state.", "The crystal's relaxation moved far from the starting structure."]}, "run_times": {"this_property": ["Our DFT code, r²SCAN single point with density of states (11 atoms, 198 k-points, 1,200-point k-mesh for the density of states): 2.6 min on 16 vCPUs (Intel Xeon)."]}}